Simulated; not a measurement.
{"formula": "GdTiGe", "space_group": "P4/nmm", "property": "magnetic ground state among collinear orders", "method": {"name": "r²SCAN", "program": "dft", "known_error": "On compounds whose moments are Gd's in our tests, it told rightly whether a magnet has a net moment or is an antiferromagnet in 74 of 88, and gave a net moment to 14 of the 68 antiferromagnets. Its competing phases and elements may have used any of our builds. Put on one zero, their energies agreed within 0.13 meV per atom in nine of ten, but about one magnetic run in fifty ended in another state."}, "notes": ["The moments are spins alone, and a site's is that within a sphere whose radius is about 0.4 of its atom's shortest bond.", "A real form can lie above another if it is made at high pressure or temperature. DFT can also misrank two forms, as r²SCAN puts rutile above anatase, and hcp Co above bcc.", "r²SCAN can give a metal moments that are too large, or that the real one lacks, and can choose the wrong order."], "caution": "Some of these results are doubtful; see the notes after them.", "values": {"magnetic_order": "antiferromagnetic", "kind_of_order_is_decided_in_this_method": true, "net_moment_μB_per_formula_unit": 0.0, "site_moments_μB": {"Gd": [7.31, -7.31, 7.28, -7.28], "Ti": [0.76, -0.76], "Ge": [0.11, -0.11, 0.04, -0.04]}, "list_of_orders": [{"order": "the ground state's order (spins opposed in none of the Ti–Ti pairs at 2.86 Å, none of the Gd–Gd pairs at 3.65 Å, all at 6.28 Å and half of the Gd–Ti pairs at 3.45 Å)", "energy_meV_per_magnetic_atom": -16.1}, {"order": "Gd opposed to Ti (spins opposed in none of the Ti–Ti pairs at 2.86 Å, none of the Gd–Gd pairs at 3.65 Å, none at 6.28 Å and all of the Gd–Ti pairs at 3.45 Å)", "energy_meV_per_magnetic_atom": -2.1}, {"order": "parallel spins", "energy_meV_per_magnetic_atom": 0}]}, "measured": ["Measured on GdTiGe (I4/mmm): saturation moment per atom 2.333 μB (polycrystal, 10 K, saturation magnetisation)."], "structure": {"origin_choice": 2, "cell": {"a": 4.047, "c": 7.859}, "sites": [["Gd", "2c", 0.25, 0.25, 0.3524], ["Ti", "2a", 0.75, 0.25, 0], ["Ge", "2c", 0.25, 0.25, 0.7677]], "relaxed_in": "r²SCAN", "starting_structure": "a measured one from the Crystallography Open Database"}, "ground_state": {"method": "r²SCAN", "program": "dft", "energy_above_hull_meV_per_atom": 6}, "notes_on_the_results": {"notes": ["By their coarse meshes of k-points, the list's energies can be several meV off.", "The crystal lies 6 meV per atom above another structure of this formula, a measured one (COD 1522160) in space group I4/mmm.", "Ti spins are parallel out to 6.40 Å, and opposed in all of the Ti–Ti pairs at 7.86 Å and in none at 8.09 Å. Gd spins are parallel out to 5.72 Å, and opposed in all of the Gd–Gd pairs at 6.23 Å and in none at 6.81 Å. The spins form (001) layers 2.3 to 2.8 Å apart, three up and three down.", "This is the lowest state found from 14 collinear starts. The list's distances and energies, per Gd or Ti atom, are from rougher runs with fewer k-points, on the structure relaxed from parallel spins. With the two compared states relaxed and with the full k-points, this state lies 17.8 meV per Gd or Ti atom below parallel spins. The list leaves out further states, from +35 up."]}}